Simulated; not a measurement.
{"material": "amorphous P₀.₅Sc₀.₅O₁.₇₁N₀.₁₉ on 4H-SiC", "family": "amorphous insulators on GaN and silicon carbide", "design": {"channel": "4H-SiC", "host": "P", "guest": "Sc", "share": 0.5, "nitrogen": 0.1}, "what": "one periodic stack of amorphous P₀.₅Sc₀.₅O₁.₇₁N₀.₁₉ and 4H-SiC(0001), with two interfaces", "formula": "Sc18C120H24N8O72P18Si120", "method": "Quenched from the melt with the learned potential PET-MAD, and partly relaxed in r²SCAN with the channel's inner planes held. The barriers use this stack's line-up, HSE06 edges for the channel, and dielectric-dependent PBE0 edges for the vibrating glass. The channel is two mirrored halves, whose backs are capped with hydrogen and face each other across a gap.", "check_against_measurements": {"summary": "Barriers for holes were compared with 18 photoemission values from three groups, mostly of simple oxides on GaN. A change of insulator within one group's values was 0.63 eV off, against 1.03 eV for predicting no change, but among the metal oxides alone it was hardly better than predicting no change. Barriers for electrons failed the same check (1.6 eV off, no better than no change), and oxynitrides, the interface's own dipole and the other properties are unchecked.", "properties": {"barrier for holes": {"bar": "missed, with an error in a change of 0.63 eV, where 0.5 was allowed and predicting no change gives 1.03", "least_change_taken_as_resolved": "0.65 eV"}}, "failed": {"barrier for electrons": "an error in a change of 1.63 eV, against a bar of 0.50 and 1.60 for predicting no change"}}, "known_limit": "Against 12 measured cases on GaN and SiC, ten of this method's conduction edges were within about 0.8 eV, as often high as low. MgO's was about 3 eV too low, and that of an oxide of Al and Ti 1.5 eV too high. So a change in the barrier for electrons between insulators was no better than predicting none.", "caveats": ["By our own rule, a cell is partly crystallised if its cations' strongest Bragg peak is over half a perfect crystal's. Glassy ones have 0.15 to 0.4 of it, and some lie between.", "The hybrid's gaps of these glasses can miss those of real films by about 2 eV either way. Silica's is 9.9 eV against a measured 8.9 (Afanas'ev and Stesmans, 2000), and MgO's barriers on GaN are 2.3 eV for holes and 0.1 for electrons, against a measured 1.2 and 2.8 (Supardan and colleagues, 2019)."], "quench_ps": 13.8, "partly_crystallised": false, "strongest_bragg_peak_of_the_cations": 0.276, "barriers_ev": {"electrons": 2.586, "holes": 1.485}, "r2scan_gap_at_one_k_point_ev": 0.022, "largest_force_left_ev_angstrom": 0.12, "structure_from_learned_potential": {"lattice_angstrom": [[9.228, 5.328, 0.0], [-9.228, 5.328, 0.0], [0.0, 0.0, 45.859]], "sites_fractional": [["Si", 0.0002, 0.5015, 0.598], ["Si", 0.165, 0.8358, 0.5983], ["Si", 0.9993, 0.9988, 0.5982], ["Si", 0.1652, 0.3339, 0.5993], ["Si", 0.3283, 0.6644, 0.5988], ["Si", 0.3331, 0.1683, 0.5949], ["Si", 0.4971, 0.4983, 0.5965], ["Si", 0.6654, 0.844, 0.5982], ["Si", 0.4999, 0.9995, 0.5957], ["Si", 0.6637, 0.3341, 0.5947], ["Si", 0.8337, 0.6675, 0.6006], ["Si", 0.8326, 0.1657, 0.596], ["C", 0.1655, 0.6688, 0.5837], ["C", 0.3346, 0.002, 0.5834], ["C", 0.166, 0.1676, 0.5839], ["C", 0.3321, 0.4993, 0.5839], ["C", 0.4954, 0.8312, 0.5831], ["C", 0.4988, 0.3351, 0.5813], ["C", 0.6654, 0.6706, 0.5863], ["C", 0.8344, 0.0011, 0.5827], ["C", 0.6662, 0.168, 0.5826], ["C", 0.8319, 0.501, 0.5842], ["C", 0.9969, 0.8314, 0.5837], ["C", 0.9988, 0.3328, 0.5839], ["Si", 0.1664, 0.6672, 0.5432], ["Si", 0.3333, 0.9998, 0.5425], ["Si", 0.1661, 0.167, 0.543], ["Si", 0.3328, 0.4997, 0.5431], ["Si", 0.499, 0.8322, 0.5426], ["Si", 0.4995, 0.3338, 0.5414], ["Si", 0.6669, 0.6683, 0.5437], ["Si", 0.8335, 0.9996, 0.5424], ["Si", 0.6668, 0.167, 0.542], ["Si", 0.8338, 0.5011, 0.5431], ["Si", 0.9989, 0.8323, 0.5433], ["Si", 0.0, 0.3331, 0.543], ["C", 0.1667, 0.5, 0.5291], ["C", 0.3333, 0.8333, 0.5291], ["C", 0.1667, 1.0, 0.5291], ["C", 0.3333, 0.3333, 0.5291], ["C", 0.5, 0.6667, 0.5291], ["C", 0.5, 0.1667, 0.5291], ["C", 0.6667, 0.5, 0.5291], ["C", 0.8333, 0.8333, 0.5291], ["C", 0.6667, 1.0, 0.5291], ["C", 0.8333, 0.3333, 0.5291], ["C", 0.0, 0.6667, 0.5291], ["C", 0.0, 0.1667, 0.5291], ["Si", 0.1667, 0.5, 0.4878], ["Si", 0.3333, 0.8333, 0.4878], ["Si", 0.1667, 1.0, 0.4878], ["Si", 0.3333, 0.3333, 0.4878], ["Si", 0.5, 0.6667, 0.4878], ["Si", 0.5, 0.1667, 0.4878], ["Si", 0.6667, 0.5, 0.4878], ["Si", 0.8333, 0.8333, 0.4878], ["Si", 0.6667, 1.0, 0.4878], ["Si", 0.8333, 0.3333, 0.4878], ["Si", 0.0, 0.6667, 0.4878], ["Si", 0.0, 0.1667, 0.4878], ["C", 0.1667, 0.6667, 0.474], ["C", 0.3333, 0.0, 0.474], ["C", 0.1667, 0.1667, 0.474], ["C", 0.3333, 0.5, 0.474], ["C", 0.5, 0.8333, 0.474], ["C", 0.5, 0.3333, 0.474], ["C", 0.6667, 0.6667, 0.474], ["C", 0.8333, 0.0, 0.474], ["C", 0.6667, 0.1667, 0.474], ["C", 0.8333, 0.5, 0.474], ["C", 0.0, 0.8333, 0.474], ["C", 0.0, 0.3333, 0.474], ["Si", 0.1667, 0.6667, 0.4328], ["Si", 0.3333, 0.0, 0.4328], ["Si", 0.1667, 0.1667, 0.4328], ["Si", 0.3333, 0.5, 0.4328], ["Si", 0.5, 0.8333, 0.4328], ["Si", 0.5, 0.3333, 0.4328], ["Si", 0.6667, 0.6667, 0.4328], ["Si", 0.8333, 0.0, 0.4328], ["Si", 0.6667, 0.1667, 0.4328], ["Si", 0.8333, 0.5, 0.4328], ["Si", 0.0, 0.8333, 0.4328], ["Si", 0.0, 0.3333, 0.4328], ["C", 1.0, 0.5, 0.4193], ["C", 0.1667, 0.8333, 0.4193], ["C", 0.0, 0.0, 0.4193], ["C", 0.1667, 0.3333, 0.4193], ["C", 0.3333, 0.6667, 0.4193], ["C", 0.3333, 0.1667, 0.4193], ["C", 0.5, 0.5, 0.4193], ["C", 0.6667, 0.8333, 0.4193], ["C", 0.5, 1.0, 0.4193], ["C", 0.6667, 0.3333, 0.4193], ["C", 0.8333, 0.6667, 0.4193], ["C", 0.8333, 0.1667, 0.4193], ["Si", 1.0, 0.5, 0.378], ["Si", 0.1667, 0.8333, 0.378], ["Si", 0.0, 0.0, 0.378], ["Si", 0.1667, 0.3333, 0.378], ["Si", 0.3333, 0.6667, 0.378], ["Si", 0.3333, 0.1667, 0.378], ["Si", 0.5, 0.5, 0.378], ["Si", 0.6667, 0.8333, 0.378], ["Si", 0.5, 1.0, 0.378], ["Si", 0.6667, 0.3333, 0.378], ["Si", 0.8333, 0.6667, 0.378], ["Si", 0.8333, 0.1667, 0.378], ["C", 0.1667, 0.6667, 0.3642], ["C", 0.3333, 0.0, 0.3642], ["C", 0.1667, 0.1667, 0.3642], ["C", 0.3333, 0.5, 0.3642], ["C", 0.5, 0.8333, 0.3642], ["C", 0.5, 0.3333, 0.3642], ["C", 0.6667, 0.6667, 0.3642], ["C", 0.8333, 0.0, 0.3642], ["C", 0.6667, 0.1667, 0.3642], ["C", 0.8333, 0.5, 0.3642], ["C", 0.0, 0.8333, 0.3642], ["C", 0.0, 0.3333, 0.3642], ["H", 0.1667, 0.6667, 0.3409], ["H", 0.3333, 0.0, 0.3409], ["H", 0.1667, 0.1667, 0.3409], ["H", 0.3333, 0.5, 0.3409], ["H", 0.5, 0.8333, 0.3409], ["H", 0.5, 0.3333, 0.3409], ["H", 0.6667, 0.6667, 0.3409], ["H", 0.8333, 0.0, 0.3409], ["H", 0.6667, 0.1667, 0.3409], ["H", 0.8333, 0.5, 0.3409], ["H", 0.0, 0.8333, 0.3409], ["H", 0.0, 0.3333, 0.3409], ["Si", 0.9997, 0.5018, 0.0072], ["Si", 0.1681, 0.8406, 0.0009], ["Si", 0.9935, 0.0044, 0.9981], ["Si", 0.1712, 0.3397, 0.9979], ["Si", 0.3363, 0.6706, 0.9992], ["Si", 0.3319, 0.1673, 0.0005], ["Si", 0.5017, 0.5052, 0.9975], ["Si", 0.671, 0.8409, 0.9994], ["Si", 0.4989, 0.0044, 0.9996], ["Si", 0.6652, 0.3306, 0.9961], ["Si", 0.8327, 0.6678, 0.9983], ["Si", 0.8312, 0.1731, 0.0007], ["C", 0.1674, 0.6712, 0.013], ["C", 0.333, 0.0025, 0.0152], ["C", 0.1639, 0.1686, 0.012], ["C", 0.3358, 0.5038, 0.0132], ["C", 0.5019, 0.8375, 0.0126], ["C", 0.501, 0.3368, 0.0115], ["C", 0.6678, 0.6706, 0.0126], ["C", 0.8332, 0.0056, 0.014], ["C", 0.6639, 0.1693, 0.0141], ["C", 0.8309, 0.4997, 0.0126], ["C", 0.9985, 0.8373, 0.012], ["C", 0.0037, 0.3368, 0.0138], ["Si", 0.1675, 0.6679, 0.0555], ["Si", 0.3337, 0.0009, 0.0555], ["Si", 0.166, 0.1669, 0.0542], ["Si", 0.3345, 0.5005, 0.0543], ["Si", 0.5011, 0.8342, 0.0544], ["Si", 0.5004, 0.3339, 0.0538], ["Si", 0.6664, 0.6674, 0.0542], ["Si", 0.833, 0.0004, 0.0549], ["Si", 0.6653, 0.1669, 0.0547], ["Si", 0.8317, 0.4993, 0.055], ["Si", 0.9995, 0.8348, 0.0542], ["Si", 0.0009, 0.3334, 0.0555], ["C", 0.1667, 0.5, 0.0685], ["C", 0.3333, 0.8333, 0.0685], ["C", 0.1667, 1.0, 0.0685], ["C", 0.3333, 0.3333, 0.0685], ["C", 0.5, 0.6667, 0.0685], ["C", 0.5, 0.1667, 0.0685], ["C", 0.6667, 0.5, 0.0685], ["C", 0.8333, 0.8333, 0.0685], ["C", 0.6667, 1.0, 0.0685], ["C", 0.8333, 0.3333, 0.0685], ["C", 0.0, 0.6667, 0.0685], ["C", 0.0, 0.1667, 0.0685], ["Si", 0.1667, 0.5, 0.1098], ["Si", 0.3333, 0.8333, 0.1098], ["Si", 0.1667, 1.0, 0.1098], ["Si", 0.3333, 0.3333, 0.1098], ["Si", 0.5, 0.6667, 0.1098], ["Si", 0.5, 0.1667, 0.1098], ["Si", 0.6667, 0.5, 0.1098], ["Si", 0.8333, 0.8333, 0.1098], ["Si", 0.6667, 1.0, 0.1098], ["Si", 0.8333, 0.3333, 0.1098], ["Si", 0.0, 0.6667, 0.1098], ["Si", 0.0, 0.1667, 0.1098], ["C", 0.1667, 0.6667, 0.1236], ["C", 0.3333, 0.0, 0.1236], ["C", 0.1667, 0.1667, 0.1236], ["C", 0.3333, 0.5, 0.1236], ["C", 0.5, 0.8333, 0.1236], ["C", 0.5, 0.3333, 0.1236], ["C", 0.6667, 0.6667, 0.1236], ["C", 0.8333, 0.0, 0.1236], ["C", 0.6667, 0.1667, 0.1236], ["C", 0.8333, 0.5, 0.1236], ["C", 0.0, 0.8333, 0.1236], ["C", 0.0, 0.3333, 0.1236], ["Si", 0.1667, 0.6667, 0.1647], ["Si", 0.3333, 0.0, 0.1647], ["Si", 0.1667, 0.1667, 0.1647], ["Si", 0.3333, 0.5, 0.1647], ["Si", 0.5, 0.8333, 0.1647], ["Si", 0.5, 0.3333, 0.1647], ["Si", 0.6667, 0.6667, 0.1647], ["Si", 0.8333, 0.0, 0.1647], ["Si", 0.6667, 0.1667, 0.1647], ["Si", 0.8333, 0.5, 0.1647], ["Si", 0.0, 0.8333, 0.1647], ["Si", 0.0, 0.3333, 0.1647], ["C", 1.0, 0.5, 0.1783], ["C", 0.1667, 0.8333, 0.1783], ["C", 0.0, 0.0, 0.1783], ["C", 0.1667, 0.3333, 0.1783], ["C", 0.3333, 0.6667, 0.1783], ["C", 0.3333, 0.1667, 0.1783], ["C", 0.5, 0.5, 0.1783], ["C", 0.6667, 0.8333, 0.1783], ["C", 0.5, 1.0, 0.1783], ["C", 0.6667, 0.3333, 0.1783], ["C", 0.8333, 0.6667, 0.1783], ["C", 0.8333, 0.1667, 0.1783], ["Si", 1.0, 0.5, 0.2196], ["Si", 0.1667, 0.8333, 0.2196], ["Si", 0.0, 0.0, 0.2196], ["Si", 0.1667, 0.3333, 0.2196], ["Si", 0.3333, 0.6667, 0.2196], ["Si", 0.3333, 0.1667, 0.2196], ["Si", 0.5, 0.5, 0.2196], ["Si", 0.6667, 0.8333, 0.2196], ["Si", 0.5, 1.0, 0.2196], ["Si", 0.6667, 0.3333, 0.2196], ["Si", 0.8333, 0.6667, 0.2196], ["Si", 0.8333, 0.1667, 0.2196], ["C", 0.1667, 0.6667, 0.2334], ["C", 0.3333, 0.0, 0.2334], ["C", 0.1667, 0.1667, 0.2334], ["C", 0.3333, 0.5, 0.2334], ["C", 0.5, 0.8333, 0.2334], ["C", 0.5, 0.3333, 0.2334], ["C", 0.6667, 0.6667, 0.2334], ["C", 0.8333, 0.0, 0.2334], ["C", 0.6667, 0.1667, 0.2334], ["C", 0.8333, 0.5, 0.2334], ["C", 0.0, 0.8333, 0.2334], ["C", 0.0, 0.3333, 0.2334], ["H", 0.1667, 0.6667, 0.2567], ["H", 0.3333, 0.0, 0.2567], ["H", 0.1667, 0.1667, 0.2567], ["H", 0.3333, 0.5, 0.2567], ["H", 0.5, 0.8333, 0.2567], ["H", 0.5, 0.3333, 0.2567], ["H", 0.6667, 0.6667, 0.2567], ["H", 0.8333, 0.0, 0.2567], ["H", 0.6667, 0.1667, 0.2567], ["H", 0.8333, 0.5, 0.2567], ["H", 0.0, 0.8333, 0.2567], ["H", 0.0, 0.3333, 0.2567], ["N", 0.8855, 0.6059, 0.769], ["O", 0.2917, 0.095, 0.8079], ["P", 0.8292, 0.8875, 0.7121], ["O", 0.0935, 0.5119, 0.8585], ["Sc", 0.6924, 0.6222, 0.9321], ["O", 0.9719, 0.3128, 0.6942], ["N", 0.9007, 0.7697, 0.8544], ["P", 0.2936, 0.3717, 0.8058], ["O", 0.41, 0.9252, 0.6975], ["O", 0.0792, 0.6698, 0.8202], ["Sc", 0.9292, 0.1927, 0.815], ["O", 0.1859, 0.4321, 0.7388], ["O", 0.5174, 0.6458, 0.9118], ["O", 0.8122, 0.4082, 0.6776], ["Sc", 0.3933, 0.9766, 0.8848], ["O", 0.3488, 0.5297, 0.8115], ["O", 0.8659, 0.8283, 0.685], ["N", 0.1983, 0.687, 0.7495], ["O", 0.8289, 0.1911, 0.8559], ["P", 0.5611, 0.7642, 0.7411], ["P", 0.9936, 0.5254, 0.8346], ["O", 0.7473, 0.8038, 0.8137], ["N", 0.3813, 0.6564, 0.8658], ["N", 0.8114, 0.0587, 0.92], ["Sc", 0.0274, 0.2267, 0.7343], ["O", 0.9424, 0.3975, 0.8146], ["P", 0.5094, 0.7504, 0.8896], ["O", 0.8255, 0.8315, 0.9211], ["O", 0.5011, 0.3135, 0.6763], ["Sc", 0.8344, 0.6107, 0.6794], ["O", 0.193, 0.8637, 0.9649], ["O", 0.1655, 0.3457, 0.6339], ["O", 0.1713, 0.9192, 0.747], ["O", 0.526, 0.2675, 0.8286], ["Sc", 0.6933, 0.1236, 0.7596], ["O", 0.9874, 0.8632, 0.8011], ["P", 0.3314, 0.0035, 0.9525], ["O", 0.2204, 0.7653, 0.8782], ["O", 0.5294, 0.9968, 0.631], ["Sc", 0.5321, 0.6813, 0.8306], ["O", 0.3585, 0.1908, 0.6311], ["O", 0.6009, 0.1686, 0.8958], ["O", 0.6921, 0.8587, 0.963], ["Sc", 0.4689, 0.2269, 0.7815], ["O", 0.966, 0.0048, 0.9619], ["P", 0.8273, 0.9503, 0.9407], ["O", 0.1753, 0.8649, 0.6322], ["O", 0.4121, 0.6557, 0.7285], ["Sc", 0.1528, 0.4978, 0.6583], ["O", 0.4805, 0.8223, 0.8095], ["Sc", 0.3225, 0.5222, 0.9403], ["O", 0.8453, 0.4996, 0.85], ["P", 0.8439, 0.3323, 0.7017], ["O", 0.4968, 0.0464, 0.7866], ["O", 0.3979, 0.1551, 0.7387], ["O", 0.6586, 0.9336, 0.6704], ["Sc", 0.211, 0.8078, 0.7102], ["O", 0.5862, 0.9129, 0.7476], ["O", 0.392, 0.3606, 0.7828], ["P", 0.2297, 0.0641, 0.7301], ["O", 0.2074, 0.6025, 0.6985], ["O", 0.5966, 0.6891, 0.7647], ["Sc", 0.6802, 0.2466, 0.8588], ["O", 0.4967, 0.4633, 0.6326], ["O", 0.8283, 0.6568, 0.6353], ["O", 0.5048, 0.5173, 0.9615], ["O", 0.136, 0.2868, 0.7978], ["O", 0.8815, 0.0462, 0.7095], ["P", 0.547, 0.9833, 0.8122], ["O", 0.7441, 0.5617, 0.893], ["P", 0.6645, 0.9739, 0.6402], ["O", 0.3215, 0.1012, 0.8636], ["O", 0.0007, 0.9997, 0.6326], ["O", 0.8993, 0.4332, 0.7304], ["O", 0.8002, 0.1301, 0.6312], ["O", 0.3203, 0.1373, 0.9646], ["O", 0.6798, 0.3324, 0.7617], ["O", 0.6569, 0.7824, 0.7132], ["P", 0.7774, 0.6126, 0.8615], ["O", 0.8276, 0.6545, 0.9636], ["P", 0.4957, 0.3246, 0.6445], ["O", 0.3184, 0.6501, 0.6334], ["P", 0.2378, 0.5882, 0.7317], ["N", 0.9503, 0.0336, 0.839], ["O", 0.7102, 0.0637, 0.8041], ["P", 0.359, 0.1824, 0.8356], ["N", 0.4799, 0.0118, 0.962], ["Sc", 0.8022, 0.7409, 0.776], ["O", 0.8316, 0.19, 0.9665], ["O", 0.3073, 0.0027, 0.9204], ["P", 0.7946, 0.4808, 0.7473], ["P", 0.2264, 0.6265, 0.8791], ["O", 0.7299, 0.5243, 0.722], ["O", 0.6696, 0.3236, 0.9609], ["Sc", 0.0992, 0.7552, 0.7797], ["Sc", 0.6784, 0.1575, 0.9379], ["O", 0.6302, 0.3243, 0.6303], ["O", 0.884, 0.8572, 0.7403], ["N", 0.2299, 0.0307, 0.6962], ["O", 0.3322, 0.6727, 0.9642], ["O", 0.0075, 0.4993, 0.6325], ["O", 0.3131, 0.3043, 0.8362], ["O", 0.5252, 0.0284, 0.8427], ["O", 0.4918, 0.8693, 0.9036], ["O", 0.1602, 0.1507, 0.7392], ["Sc", 0.0771, 0.9181, 0.6633], ["Sc", 0.474, 0.1192, 0.6991], ["O", 0.6439, 0.8198, 0.8688], ["O", 0.1809, 0.3527, 0.9629], ["O", 0.893, 0.1905, 0.7657], ["O", 0.639, 0.5605, 0.8437], ["Sc", 0.8285, 0.0261, 0.8766], ["P", 0.9058, 0.8758, 0.8292], ["O", 0.2002, 0.5452, 0.9075], ["O", 0.7033, 0.195, 0.7118], ["O", 0.039, 0.7263, 0.683]]}, "structure_after_r2scan": {"lattice_angstrom": [[9.228, 5.328, 0.0], [-9.228, 5.328, 0.0], [0.0, 0.0, 45.859]], "sites_fractional": [["Si", 0.9996, 0.4988, 0.5985], ["Si", 0.1666, 0.833, 0.5985], ["Si", 0.9998, 0.9967, 0.599], ["Si", 0.1653, 0.332, 0.5994], ["Si", 0.3298, 0.6636, 0.5988], ["Si", 0.3327, 0.1658, 0.5954], ["Si", 0.4971, 0.4958, 0.5973], ["Si", 0.6657, 0.8413, 0.598], ["Si", 0.4999, 0.9977, 0.5965], ["Si", 0.6638, 0.332, 0.5952], ["Si", 0.8362, 0.6659, 0.6009], ["Si", 0.8322, 0.1633, 0.5968], ["C", 0.1649, 0.6654, 0.5839], ["C", 0.3342, 0.9995, 0.584], ["C", 0.1653, 0.1651, 0.5845], ["C", 0.3326, 0.4976, 0.5843], ["C", 0.4951, 0.8299, 0.5832], ["C", 0.4985, 0.3329, 0.5819], ["C", 0.6659, 0.6674, 0.5871], ["C", 0.8353, 0.9994, 0.5831], ["C", 0.666, 0.1661, 0.5833], ["C", 0.8317, 0.4986, 0.5845], ["C", 0.998, 0.8297, 0.5841], ["C", 0.9981, 0.3304, 0.5844], ["Si", 0.1665, 0.6668, 0.5432], ["Si", 0.3337, 0.9996, 0.5427], ["Si", 0.1661, 0.1666, 0.5432], ["Si", 0.3333, 0.4997, 0.5432], ["Si", 0.4991, 0.8322, 0.5426], ["Si", 0.4996, 0.3336, 0.5417], ["Si", 0.667, 0.6676, 0.5439], ["Si", 0.8342, 0.9997, 0.5426], ["Si", 0.6669, 0.1669, 0.5424], ["Si", 0.834, 0.5007, 0.5432], ["Si", 0.9995, 0.8324, 0.5434], ["Si", 0.9998, 0.3328, 0.5432], ["C", 0.1667, 0.5, 0.5291], ["C", 0.3333, 0.8333, 0.5291], ["C", 0.1667, 1.0, 0.5291], ["C", 0.3333, 0.3333, 0.5291], ["C", 0.5, 0.6667, 0.5291], ["C", 0.5, 0.1667, 0.5291], ["C", 0.6667, 0.5, 0.5291], ["C", 0.8333, 0.8333, 0.5291], ["C", 0.6667, 1.0, 0.5291], ["C", 0.8333, 0.3333, 0.5291], ["C", 0.0, 0.6667, 0.5291], ["C", 0.0, 0.1667, 0.5291], ["Si", 0.1667, 0.5, 0.4878], ["Si", 0.3333, 0.8333, 0.4878], ["Si", 0.1667, 1.0, 0.4878], ["Si", 0.3333, 0.3333, 0.4878], ["Si", 0.5, 0.6667, 0.4878], ["Si", 0.5, 0.1667, 0.4878], ["Si", 0.6667, 0.5, 0.4878], ["Si", 0.8333, 0.8333, 0.4878], ["Si", 0.6667, 1.0, 0.4878], ["Si", 0.8333, 0.3333, 0.4878], ["Si", 0.0, 0.6667, 0.4878], ["Si", 0.0, 0.1667, 0.4878], ["C", 0.1667, 0.6667, 0.474], ["C", 0.3333, 0.0, 0.474], ["C", 0.1667, 0.1667, 0.474], ["C", 0.3333, 0.5, 0.474], ["C", 0.5, 0.8333, 0.474], ["C", 0.5, 0.3333, 0.474], ["C", 0.6667, 0.6667, 0.474], ["C", 0.8333, 0.0, 0.474], ["C", 0.6667, 0.1667, 0.474], ["C", 0.8333, 0.5, 0.474], ["C", 0.0, 0.8333, 0.474], ["C", 0.0, 0.3333, 0.474], ["Si", 0.1667, 0.6667, 0.4328], ["Si", 0.3333, 0.0, 0.4328], ["Si", 0.1667, 0.1667, 0.4328], ["Si", 0.3333, 0.5, 0.4328], ["Si", 0.5, 0.8333, 0.4328], ["Si", 0.5, 0.3333, 0.4328], ["Si", 0.6667, 0.6667, 0.4328], ["Si", 0.8333, 0.0, 0.4328], ["Si", 0.6667, 0.1667, 0.4328], ["Si", 0.8333, 0.5, 0.4328], ["Si", 0.0, 0.8333, 0.4328], ["Si", 0.0, 0.3333, 0.4328], ["C", 1.0, 0.5, 0.4193], ["C", 0.1667, 0.8333, 0.4193], ["C", 0.0, 0.0, 0.4193], ["C", 0.1667, 0.3333, 0.4193], ["C", 0.3333, 0.6667, 0.4193], ["C", 0.3333, 0.1667, 0.4193], ["C", 0.5, 0.5, 0.4193], ["C", 0.6667, 0.8333, 0.4193], ["C", 0.5, 1.0, 0.4193], ["C", 0.6667, 0.3333, 0.4193], ["C", 0.8333, 0.6667, 0.4193], ["C", 0.8333, 0.1667, 0.4193], ["Si", 1.0, 0.5, 0.378], ["Si", 0.1667, 0.8333, 0.378], ["Si", 0.0, 0.0, 0.378], ["Si", 0.1667, 0.3333, 0.378], ["Si", 0.3333, 0.6667, 0.378], ["Si", 0.3333, 0.1667, 0.378], ["Si", 0.5, 0.5, 0.378], ["Si", 0.6667, 0.8333, 0.378], ["Si", 0.5, 1.0, 0.378], ["Si", 0.6667, 0.3333, 0.378], ["Si", 0.8333, 0.6667, 0.378], ["Si", 0.8333, 0.1667, 0.378], ["C", 0.1667, 0.6667, 0.3642], ["C", 0.3333, 0.0, 0.3642], ["C", 0.1667, 0.1667, 0.3642], ["C", 0.3333, 0.5, 0.3642], ["C", 0.5, 0.8333, 0.3642], ["C", 0.5, 0.3333, 0.3642], ["C", 0.6667, 0.6667, 0.3642], ["C", 0.8333, 0.0, 0.3642], ["C", 0.6667, 0.1667, 0.3642], ["C", 0.8333, 0.5, 0.3642], ["C", 0.0, 0.8333, 0.3642], ["C", 0.0, 0.3333, 0.3642], ["H", 0.1667, 0.6667, 0.3409], ["H", 0.3333, 0.0, 0.3409], ["H", 0.1667, 0.1667, 0.3409], ["H", 0.3333, 0.5, 0.3409], ["H", 0.5, 0.8333, 0.3409], ["H", 0.5, 0.3333, 0.3409], ["H", 0.6667, 0.6667, 0.3409], ["H", 0.8333, 0.0, 0.3409], ["H", 0.6667, 0.1667, 0.3409], ["H", 0.8333, 0.5, 0.3409], ["H", 0.0, 0.8333, 0.3409], ["H", 0.0, 0.3333, 0.3409], ["Si", 0.0001, 0.5006, 0.0069], ["Si", 0.1693, 0.8388, 0.0013], ["Si", 0.996, 0.0025, 0.9996], ["Si", 0.1719, 0.3377, 0.9986], ["Si", 0.3369, 0.6678, 0.9997], ["Si", 0.3323, 0.165, 0.0008], ["Si", 0.5021, 0.5027, 0.9984], ["Si", 0.6716, 0.8379, 0.0004], ["Si", 0.4997, 0.0029, 0.9999], ["Si", 0.6669, 0.3295, 0.9967], ["Si", 0.8334, 0.667, 0.9993], ["Si", 0.8308, 0.1686, 0.0008], ["C", 0.1679, 0.6694, 0.0134], ["C", 0.3341, 0.0011, 0.0156], ["C", 0.1655, 0.1673, 0.0126], ["C", 0.3362, 0.5018, 0.0139], ["C", 0.5028, 0.8361, 0.0129], ["C", 0.5015, 0.3343, 0.0119], ["C", 0.6681, 0.6687, 0.0134], ["C", 0.8342, 0.0034, 0.0146], ["C", 0.6652, 0.1677, 0.0143], ["C", 0.8319, 0.4989, 0.0131], ["C", 0.0001, 0.8358, 0.0127], ["C", 0.0026, 0.3346, 0.0135], ["Si", 0.1673, 0.6673, 0.0555], ["Si", 0.3338, 0.0007, 0.0556], ["Si", 0.1665, 0.1668, 0.0544], ["Si", 0.3346, 0.5001, 0.0545], ["Si", 0.5012, 0.8339, 0.0544], ["Si", 0.5003, 0.3332, 0.0539], ["Si", 0.6664, 0.6671, 0.0545], ["Si", 0.833, 0.0002, 0.0551], ["Si", 0.6656, 0.1665, 0.0548], ["Si", 0.832, 0.499, 0.0551], ["Si", 0.9998, 0.8344, 0.0545], ["Si", 0.0005, 0.3331, 0.0554], ["C", 0.1667, 0.5, 0.0685], ["C", 0.3333, 0.8333, 0.0685], ["C", 0.1667, 1.0, 0.0685], ["C", 0.3333, 0.3333, 0.0685], ["C", 0.5, 0.6667, 0.0685], ["C", 0.5, 0.1667, 0.0685], ["C", 0.6667, 0.5, 0.0685], ["C", 0.8333, 0.8333, 0.0685], ["C", 0.6667, 1.0, 0.0685], ["C", 0.8333, 0.3333, 0.0685], ["C", 0.0, 0.6667, 0.0685], ["C", 0.0, 0.1667, 0.0685], ["Si", 0.1667, 0.5, 0.1098], ["Si", 0.3333, 0.8333, 0.1098], ["Si", 0.1667, 1.0, 0.1098], ["Si", 0.3333, 0.3333, 0.1098], ["Si", 0.5, 0.6667, 0.1098], ["Si", 0.5, 0.1667, 0.1098], ["Si", 0.6667, 0.5, 0.1098], ["Si", 0.8333, 0.8333, 0.1098], ["Si", 0.6667, 1.0, 0.1098], ["Si", 0.8333, 0.3333, 0.1098], ["Si", 0.0, 0.6667, 0.1098], ["Si", 0.0, 0.1667, 0.1098], ["C", 0.1667, 0.6667, 0.1236], ["C", 0.3333, 0.0, 0.1236], ["C", 0.1667, 0.1667, 0.1236], ["C", 0.3333, 0.5, 0.1236], ["C", 0.5, 0.8333, 0.1236], ["C", 0.5, 0.3333, 0.1236], ["C", 0.6667, 0.6667, 0.1236], ["C", 0.8333, 0.0, 0.1236], ["C", 0.6667, 0.1667, 0.1236], ["C", 0.8333, 0.5, 0.1236], ["C", 0.0, 0.8333, 0.1236], ["C", 0.0, 0.3333, 0.1236], ["Si", 0.1667, 0.6667, 0.1647], ["Si", 0.3333, 0.0, 0.1647], ["Si", 0.1667, 0.1667, 0.1647], ["Si", 0.3333, 0.5, 0.1647], ["Si", 0.5, 0.8333, 0.1647], ["Si", 0.5, 0.3333, 0.1647], ["Si", 0.6667, 0.6667, 0.1647], ["Si", 0.8333, 0.0, 0.1647], ["Si", 0.6667, 0.1667, 0.1647], ["Si", 0.8333, 0.5, 0.1647], ["Si", 0.0, 0.8333, 0.1647], ["Si", 0.0, 0.3333, 0.1647], ["C", 1.0, 0.5, 0.1783], ["C", 0.1667, 0.8333, 0.1783], ["C", 0.0, 0.0, 0.1783], ["C", 0.1667, 0.3333, 0.1783], ["C", 0.3333, 0.6667, 0.1783], ["C", 0.3333, 0.1667, 0.1783], ["C", 0.5, 0.5, 0.1783], ["C", 0.6667, 0.8333, 0.1783], ["C", 0.5, 1.0, 0.1783], ["C", 0.6667, 0.3333, 0.1783], ["C", 0.8333, 0.6667, 0.1783], ["C", 0.8333, 0.1667, 0.1783], ["Si", 1.0, 0.5, 0.2196], ["Si", 0.1667, 0.8333, 0.2196], ["Si", 0.0, 0.0, 0.2196], ["Si", 0.1667, 0.3333, 0.2196], ["Si", 0.3333, 0.6667, 0.2196], ["Si", 0.3333, 0.1667, 0.2196], ["Si", 0.5, 0.5, 0.2196], ["Si", 0.6667, 0.8333, 0.2196], ["Si", 0.5, 1.0, 0.2196], ["Si", 0.6667, 0.3333, 0.2196], ["Si", 0.8333, 0.6667, 0.2196], ["Si", 0.8333, 0.1667, 0.2196], ["C", 0.1667, 0.6667, 0.2334], ["C", 0.3333, 0.0, 0.2334], ["C", 0.1667, 0.1667, 0.2334], ["C", 0.3333, 0.5, 0.2334], ["C", 0.5, 0.8333, 0.2334], ["C", 0.5, 0.3333, 0.2334], ["C", 0.6667, 0.6667, 0.2334], ["C", 0.8333, 0.0, 0.2334], ["C", 0.6667, 0.1667, 0.2334], ["C", 0.8333, 0.5, 0.2334], ["C", 0.0, 0.8333, 0.2334], ["C", 0.0, 0.3333, 0.2334], ["H", 0.1667, 0.6667, 0.2567], ["H", 0.3333, 0.0, 0.2567], ["H", 0.1667, 0.1667, 0.2567], ["H", 0.3333, 0.5, 0.2567], ["H", 0.5, 0.8333, 0.2567], ["H", 0.5, 0.3333, 0.2567], ["H", 0.6667, 0.6667, 0.2567], ["H", 0.8333, 0.0, 0.2567], ["H", 0.6667, 0.1667, 0.2567], ["H", 0.8333, 0.5, 0.2567], ["H", 0.0, 0.8333, 0.2567], ["H", 0.0, 0.3333, 0.2567], ["N", 0.8744, 0.5668, 0.7713], ["O", 0.2907, 0.0793, 0.8106], ["P", 0.8161, 0.8486, 0.7127], ["O", 0.0951, 0.4944, 0.8608], ["Sc", 0.6911, 0.6189, 0.9332], ["O", 0.9554, 0.2705, 0.6971], ["N", 0.9039, 0.7602, 0.8578], ["P", 0.2966, 0.3585, 0.8071], ["O", 0.4003, 0.8951, 0.7008], ["O", 0.0744, 0.6368, 0.8206], ["Sc", 0.9251, 0.1636, 0.8147], ["O", 0.1732, 0.3931, 0.7407], ["O", 0.5212, 0.6441, 0.914], ["O", 0.7999, 0.3701, 0.6791], ["Sc", 0.3954, 0.9683, 0.8841], ["O", 0.3575, 0.5178, 0.8125], ["O", 0.8493, 0.7873, 0.6859], ["N", 0.1882, 0.6474, 0.7504], ["O", 0.829, 0.1435, 0.8589], ["P", 0.553, 0.7308, 0.7434], ["P", 0.9884, 0.5015, 0.8375], ["O", 0.7529, 0.7832, 0.815], ["N", 0.385, 0.645, 0.8676], ["N", 0.8217, 0.0605, 0.9219], ["Sc", 0.0151, 0.1873, 0.734], ["O", 0.9132, 0.3577, 0.8221], ["P", 0.5132, 0.7447, 0.8904], ["O", 0.8314, 0.8361, 0.9211], ["O", 0.4974, 0.3031, 0.677], ["Sc", 0.8233, 0.5725, 0.678], ["O", 0.1955, 0.861, 0.9656], ["O", 0.1659, 0.3412, 0.6343], ["O", 0.1655, 0.883, 0.7472], ["O", 0.5342, 0.2513, 0.8284], ["Sc", 0.6832, 0.0932, 0.7591], ["O", 0.9888, 0.8292, 0.8023], ["P", 0.3319, 0.0, 0.9524], ["O", 0.2222, 0.754, 0.8789], ["O", 0.529, 0.9932, 0.6323], ["Sc", 0.5384, 0.6651, 0.8319], ["O", 0.3582, 0.1848, 0.6318], ["O", 0.6101, 0.1619, 0.8942], ["O", 0.6977, 0.8536, 0.9639], ["Sc", 0.4522, 0.1947, 0.7796], ["O", 0.97, 0.001, 0.9634], ["P", 0.8336, 0.9477, 0.9427], ["O", 0.1755, 0.8495, 0.6331], ["O", 0.4025, 0.6151, 0.7329], ["Sc", 0.1594, 0.4968, 0.6565], ["O", 0.493, 0.8069, 0.8113], ["Sc", 0.3243, 0.5164, 0.9405], ["O", 0.8515, 0.4903, 0.8553], ["P", 0.8294, 0.2933, 0.7031], ["O", 0.4756, 0.0104, 0.7869], ["O", 0.3866, 0.1221, 0.7374], ["O", 0.6566, 0.9235, 0.6708], ["Sc", 0.1982, 0.7681, 0.7106], ["O", 0.5753, 0.8775, 0.7509], ["O", 0.383, 0.3358, 0.7833], ["P", 0.2175, 0.0268, 0.7299], ["O", 0.2051, 0.5673, 0.6997], ["O", 0.5947, 0.6614, 0.7674], ["Sc", 0.6911, 0.2142, 0.8549], ["O", 0.4943, 0.4591, 0.634], ["O", 0.8425, 0.6598, 0.636], ["O", 0.5058, 0.5132, 0.9628], ["O", 0.1351, 0.2789, 0.8027], ["O", 0.8665, 0.0066, 0.7112], ["P", 0.5368, 0.9635, 0.8127], ["O", 0.7543, 0.5612, 0.8968], ["P", 0.6637, 0.966, 0.6404], ["O", 0.3333, 0.104, 0.8658], ["O", 0.9982, 0.9878, 0.6337], ["O", 0.8843, 0.3932, 0.7322], ["O", 0.7988, 0.1241, 0.6323], ["O", 0.319, 0.1323, 0.9651], ["O", 0.6663, 0.2996, 0.7632], ["O", 0.6437, 0.7482, 0.715], ["P", 0.7824, 0.5984, 0.8645], ["O", 0.8277, 0.6562, 0.9646], ["P", 0.4937, 0.3194, 0.645], ["O", 0.3221, 0.6509, 0.6337], ["P", 0.2294, 0.5484, 0.7326], ["N", 0.9626, 0.0126, 0.8383], ["O", 0.7002, 0.0687, 0.8071], ["P", 0.37, 0.1752, 0.8365], ["N", 0.4819, 0.0133, 0.9626], ["Sc", 0.7984, 0.7086, 0.7762], ["O", 0.8218, 0.1732, 0.9662], ["O", 0.3104, 0.9988, 0.9204], ["P", 0.7835, 0.4465, 0.7481], ["P", 0.229, 0.6158, 0.8798], ["O", 0.7238, 0.4962, 0.7233], ["O", 0.6751, 0.3221, 0.9617], ["Sc", 0.0919, 0.7166, 0.779], ["Sc", 0.6748, 0.1573, 0.9362], ["O", 0.6322, 0.3259, 0.6314], ["O", 0.8754, 0.8194, 0.7405], ["N", 0.2132, 0.9934, 0.6959], ["O", 0.333, 0.6661, 0.965], ["O", 0.0041, 0.494, 0.6333], ["O", 0.3268, 0.299, 0.8374], ["O", 0.5083, 0.0006, 0.8437], ["O", 0.4975, 0.8646, 0.9044], ["O", 0.1459, 0.108, 0.7413], ["Sc", 0.0539, 0.8776, 0.6616], ["Sc", 0.4582, 0.0874, 0.696], ["O", 0.6496, 0.8072, 0.8706], ["O", 0.182, 0.3485, 0.9639], ["O", 0.8825, 0.1472, 0.7673], ["O", 0.6418, 0.5448, 0.8478], ["Sc", 0.8509, 0.9938, 0.878], ["P", 0.911, 0.8504, 0.829], ["O", 0.2026, 0.541, 0.9092], ["O", 0.6857, 0.1593, 0.7136], ["O", 0.026, 0.6865, 0.6838]]}, "definitions": "The barrier for holes is the channel's valence edge less the insulator's, and that for electrons is the insulator's conduction edge less the channel's. By our own rule, the glass's valence edge passes over one filled level for every 20 anions, which in oxides usually puts it 0.2 to 0.7 eV under the highest, and with nitrogen can put it further. Its conduction edge passes over up to as many empty levels that are spread over fewer than ten atoms.", "run_times": ["r²SCAN and HSE06 on the channel's crystal (8 atoms): 8 s on 16 vCPUs (Intel Xeon).", "melt, quench and vibrations of the glass with PET-MAD, 6 runs (110 atoms): 1,606 to 2,238 s each on 4 vCPUs (AMD EPYC).", "r²SCAN relaxation of the glass in the DFT code, 6 runs (110 atoms): 210 to 949 s each on 16 vCPUs (AMD EPYC).", "levels of the glass in the DFT code, once with HSE06 and twice with dielectric-dependent PBE0, 6 runs (110 atoms): 282 to 519 s each on 16 vCPUs (AMD EPYC, Intel Xeon).", "melt and quench of the insulator on the channel with PET-MAD, 10 runs (284 atoms): 813 to 2,156 s each on 16 vCPUs (AMD EPYC, Intel Xeon).", "r²SCAN relaxation of the stack in the DFT code, 10 runs (380 atoms): 261 to 883 s each on 16 vCPUs (AMD EPYC, Intel Xeon)."]}